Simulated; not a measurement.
{"formula": "TlS", "space_group": "I4/mcm", "property": "an insulator's quasiparticle gap, as photoemission measures it", "method": {"name": "G₀W₀, starting from the crystal as relaxed in r²SCAN+rVV10", "program": "dft", "settings": {"start": "r²SCAN"}, "as_run": ["G₀W₀ from r²SCAN, by the DFT code, on the structure that r²SCAN+rVV10 relaxed in the DFT code, with the screening's full dependence on frequency and without spin–orbit coupling or phonons."], "by_quantity": ["band gap, least direct gap: G₀W₀ from r²SCAN"], "in_general": "One step of many-body perturbation theory corrects a starting functional's band edges for screened exchange and correlation. Excitons, phonons and spin–orbit coupling, which usually lower absorption edges, are left out. Started from r²SCAN it averaged 0.1 eV above 24 simple solids' measured gaps, and started from HSE06 0.3, scattering by 0.2. From r²SCAN, shallow filled d levels left gaps too narrow, by 1.4 eV in CuCl and 0.5 in ZnO, probably partly because our basis is incomplete. The DFT code calculates the quasiparticle levels. Our own scripts extrapolate them in plane waves and k-points, interpolate the corrections onto the crystal's denser bands, and for heavy atoms may estimate spin–orbit coupling from its effect in r²SCAN."}, "notes": ["G₀W₀ from r²SCAN, by the DFT code, on the structure that r²SCAN+rVV10 relaxed in the DFT code, with the screening's full dependence on frequency and without spin–orbit coupling or phonons."], "caution": "Some of these results are doubtful; see the notes after them.", "structure": {"cell": {"a": 7.761, "c": 6.855}, "sites": [["Tl", "4a", 0, 0, 0.25], ["Tl", "4b", 0, 0.5, 0.25], ["S", "8h", 0.1745, 0.6745, 0]], "relaxed_in": "r²SCAN+rVV10", "starting_structure": "a measured one from the Crystallography Open Database"}, "values": {"band_gap_by_G₀W₀_from_r²SCAN_in_eV": 1.34, "least_direct_gap_by_G₀W₀_from_r²SCAN_in_eV": 1.83, "excess_of_the_least_direct_gap_over_the_band_gap_by_G₀W₀_from_r²SCAN_in_eV": 0.48}, "notes_on_the_results": {"notes": ["Band gap by G₀W₀: 1.34 eV, indirect, from the zone-boundary point k = (1, 0, 0) to a point near k = (0.5, 0.5, 0.26). The least direct gap is 1.83 eV, at the zone-boundary point k = (1, 0, 0). Here k is in the reciprocal axes of the conventional cell.", "In r²SCAN without rVV10, G₀W₀'s two edge states lie 0.62 eV apart. With bare exact exchange in place of r²SCAN's exchange and correlation they would lie 5.8 eV apart, so screening takes back 4.4 eV. The quasiparticles' weights Z are 0.76 at the top and 0.78 at the bottom.", "Convergence: 64 k-points, with the screening and the empty bands cut off at 100 eV, give an unconverged 1.27 eV. Extrapolating the mesh, from 32 and 64 points, changes that by −0.02 eV. Extrapolating the basis, by runs with harder PAW files and cutoffs of up to 260 eV on a coarser mesh, and by a remainder that is fitted to higher cutoffs in small cells, changes it by +0.09 eV. An edge lies between the mesh's points, where the correction is interpolated. The numerical error is about ±0.08 eV, mostly from interpolating between the mesh's k-points.", "Spin–orbit coupling narrows r²SCAN's gap by 0.02 eV, and with its effect on each edge G₀W₀ would give about 1.32 eV."], "on_the_method": {"caveats": ["An edge lies between the mesh's points, where the correction is interpolated. The numerical error is about ±0.08 eV, mostly from interpolating between the mesh's k-points."], "uncertainty_of_the_calculation": {"band gap": "0.08 eV"}}}, "run_times": {"this_calculation": ["G₀W₀@r²SCAN quasiparticle energies with their ground state, 5 runs (8 atoms): from 47 s (4 k-points, 507 bands, 100 eV screening cutoff) to 14 min (4 k-points, 2,019 bands, 260 eV screening cutoff) on 4 vCPUs (Intel Xeon), summing to 26 min.", "G₀W₀@r²SCAN quasiparticle energies with their ground state (8 atoms, 4×4×4 k-mesh, 507 bands, 100 eV screening cutoff): 79 s on 16 vCPUs (AMD EPYC).", "r²SCAN+rVV10 single point with band energies, 2 runs (8 atoms, 5×5×5 k-mesh): 12 s (bands at 2 k-points) and 14 s (bands at 8 k-points) on 4 vCPUs (Intel Xeon).", "r²SCAN single point, 2 runs (8 atoms): 4 s (45 k-points) and 8 s (192 k-points) on 4 vCPUs (Intel Xeon).", "r²SCAN single point with band energies, 5 runs (8 atoms, 5×5×5 k-mesh): from 9 s (bands at 2 k-points) to 15 s (bands at 12 k-points) on 4 vCPUs (Intel Xeon), summing to 60 s.", "r²SCAN+SOC single point with band energies (8 atoms, 72 k-points, with a search for the band edges over many further k-points): 28 s on 16 vCPUs (AMD EPYC).", "Together these used 2.3 vCPU-hours."]}}